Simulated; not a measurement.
{"formula": "KTlSr2Br6", "space_group": "R3", "property": "band gap", "method": {"name": "HSE06, without phonons or spin–orbit coupling, but for the values that name the coupling", "program": "dft", "known_error": "In our tests on ten halides of Tl or Pb, HSE06 without spin–orbit coupling missed the measured gap by 0.3 eV on average, either way."}, "notes": ["The change that spin–orbit coupling makes to the gap is from HSE06 made self-consistent with it.", "In our tests on five halides of Tl or Pb, HSE06's gap with the coupling was 0.4 to 1.0 eV narrower than the measured one.", "Coordinates of k are in the reciprocal axes of the conventional cell."], "values": {"band_gap_eV": 5.04, "gap_type": "direct", "valence_top_at": "zone-boundary point k = (0, 0, 1.5)", "conduction_bottom_at": "zone-boundary point k = (0, 0, 1.5)", "least_direct_gap_eV": 5.04, "band_gap_with_spin_orbit_eV": 4.76, "least_direct_gap_with_spin_orbit_eV": 4.76}, "structure": {"cell": {"a": 8.066, "c": 20.161}, "sites": [["K", "3a", 0, 0, 0], ["Tl", "3a", 0, 0, 0.5017], ["Sr", "3a", 0, 0, 0.2872], ["Sr", "3a", 0, 0, 0.7858], ["Br", "9b", 0.0197, 0.6191, 0.5477], ["Br", "9b", 0.0219, 0.3934, 0.0488]], "relaxed_in": "r²SCAN+rVV10", "starting_structure": "a calculated one from the Alexandria database"}, "ground_state": {"method": "r²SCAN+rVV10", "program": "dft", "energy_above_hull_meV_per_atom": 59, "band_gap_eV": 4.47, "band_gap_with_spin_orbit_eV": 4.18, "magnetic_order": "none"}, "run_times": {"this_property": ["HSE06 single point with band energies, 2 runs (10 atoms, bands at 2 k-points): 13 s (2×2×2 k-mesh) and 17 s (16 k-points) on 16 vCPUs (Intel Xeon).", "HSE06+SOC single point with band energies (10 atoms, 2×2×2 k-mesh, bands at 2 k-points): 92 s on 16 vCPUs (Intel Xeon).", "Together these used 33 vCPU-minutes."]}}